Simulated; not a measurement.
{"formula": "K3PmSb2Te6", "space_group": "C2/m", "property": "relaxed structure and formation energy", "method": {"name": "r²SCAN+rVV10", "program": "our DFT code"}, "notes": ["A learned potential took the relaxation's first steps, and DFT finished it. No distortion of lower symmetry was looked for, except any that an order of spins or orbitals brings, so the crystal may be unstable against one.", "The values with spin–orbit coupling rest on a further run, with no atom moved. All the others leave it out. In our tests on six compounds, our DFT code and VASP differed by 0.01 eV per atom on average in the coupling's effect on the formation energy.", "The hull is built from a list of measured and predicted phases of these elements, in the same method. Most of those were relaxed by a learned potential and then loosely by DFT, which in a few left the potential's cell as it was.", "The density takes Pm's mass number as 145.", "A label such as K1 counts that element's sites, in the structure's order.", "The formation energy is relative to bcc K, double hcp Pm, rhombohedral Sb and trigonal Te.", "Our list of phases has no other structure of this formula, so none was compared.", "Pm is calculated as trivalent, with its 4f electrons held in the core, so their moment and levels are left out. Its PAW file is pslibrary's, regenerated with an added f projector that was set by agreement with VASP.", "Holding 4f in the core leaves false steps in formation energy from one lanthanide to the next. The energy above the hull mostly cancels these steps. A frozen 4f shell overstates the lanthanides' contraction. In our r²SCAN tests against measured cells, insulators' volumes were typically 2% too large with Pr or Nd and 1 to 2% too small with Dy to Tm, against 0.5% too large with Y, La or Lu.", "Promethium has no stable isotope, so this crystal is radioactive.", "The gap in r²SCAN+rVV10 is typically 20 to 30% too narrow, by our tests.", "With spin–orbit coupling a gap in r²SCAN+rVV10 is usually too narrow, so it needn't be nearer the real one than the gap without.", "Its values with spin–orbit coupling are our DFT code's without it, plus the changes that VASP finds in r²SCAN, since our DFT code can't add it with our PAW files that hold 4f electrons in the core."], "structure": {"cell": {"a": 7.799, "b": 13.509, "c": 8.523, "beta": 107.78}, "sites": [["K", "2a", 0, 0, 0], ["K", "4g", 0, 0.3348, 0], ["Pm", "2d", 0, 0.5, 0.5], ["Sb", "4h", 0, 0.167, 0.5], ["Te", "4i", 0.2298, 0, 0.7108], ["Te", "8j", 0.2408, 0.3297, 0.7112]], "relaxed_in": "r²SCAN+rVV10", "before_relaxation": {"source": "a calculated one from the Alexandria database", "space_group": "C2/m", "cell": {"a": 7.884, "b": 13.66, "c": 8.659, "beta": 107.69}, "sites": [["K", "2a", 0, 0, 0], ["K", "4g", 0, 0.3336, 0], ["Pm", "2d", 0, 0.5, 0.5], ["Sb", "4h", 0, 0.1668, 0.5], ["Te", "4i", 0.2294, 0, 0.7075], ["Te", "8j", 0.2392, 0.3299, 0.7075]]}}, "values": {"formation_energy_eV_per_atom": -0.96, "energy_above_hull_meV_per_atom": 6, "band_gap_eV": 1.72, "gap_is_direct": false, "least_direct_gap_eV": 1.86, "density_g_per_cm3": 4.94, "volume_Å3_per_atom": 35.63, "magnetic_order_without_4f_moments": "none", "formation_energy_with_spin_orbit_eV_per_atom": -0.947, "band_gap_with_spin_orbit_eV": 1.56, "least_direct_gap_with_spin_orbit_eV": 1.75, "dimensions_of_bonding": 3, "is_polar": false, "nearest_neighbours_Å": {"Sb–Te": 3.09, "Pm–Te": 3.16, "K–Te": 3.46}, "neighbours": {"K1": "6 Te (2 at 3.46 and 4 at 3.52 Å) [KTe₆ octahedron, angles 79 to 101°]", "K2": "6 Te (2 at 3.47, 2 at 3.51 and 2 at 3.52 Å) [KTe₆ octahedron, angles 79 to 101°]", "Pm": "6 Te at 3.16 Å [PmTe₆ octahedron, angles 87 to 93°]", "Sb": "6 Te at 3.09 Å [SbTe₆ octahedron]", "Te1": "2 Sb at 3.09 Å, 1 Pm at 3.16 Å and 3 K (1 at 3.46 and 2 at 3.51 Å)", "Te2": "2 Sb at 3.09 Å, 1 Pm at 3.16 Å and 3 K (1 at 3.47 and 2 at 3.52 Å)"}, "lowest_mixture_of_other_formulas": [{"formula": "KSbTe2", "space_group": "R-3m", "share_of_atoms": 0.667, "formation_energy_eV_per_atom": -0.611, "structure_is_by_analogy": true}, {"formula": "KPmTe2", "space_group": "R-3m", "share_of_atoms": 0.333, "formation_energy_eV_per_atom": -1.674, "structure_is_by_analogy": true}], "energy_above_that_mixture_meV_per_atom": 6}, "notes_on_the_results": {"notes": ["Through its 6 Te, Pm shares edges with 6 Sb. Through its 6 Te, Sb shares edges with 3 Pm and 3 Sb. That count leaves out K.", "No moments survive from a start with parallel spins.", "The band gap is indirect, from the zone-boundary point k = (0, 1, 0) to the zone-boundary point k = (0, 0, 0.5). The least direct gap lies at the zone-boundary point k = (0, 1, 0.5). Here k is in the reciprocal axes of the conventional cell.", "In VASP's r²SCAN, the gap with spin–orbit coupling is 1.57 eV, against 1.74 eV without it. Its band edges weren't searched for again with spin–orbit coupling, so its gap with that may be too wide."], "on_the_method": {"known_error": "On compounds with a large volume per atom in our tests, it missed measured formation enthalpies by 0.06 eV per atom and volumes by 1.7% on average. Its competing phases and elements may have used any of our builds. Put on one zero, their energies agreed within 0.13 meV per atom in nine of ten, but about one magnetic run in fifty ended in another state."}}, "run_times": {"relaxation_and_ground_state": ["The learned potential PET-OMat, first guess at the structure, which DFT may not use (12 atoms): 7 s on 4 vCPUs (AMD EPYC).", "Our DFT code, r²SCAN+rVV10 single point (12 atoms, 3×3×3 k-mesh, spin-polarised): 24 s on 4 vCPUs (Intel Xeon).", "Our DFT code, r²SCAN+rVV10 relaxation, 2 runs (12 atoms): 13 s (3×3×3 k-mesh, 6 steps) and 15 s (100 k-points, 2 steps) on 16 vCPUs (Intel Xeon).", "Our DFT code, r²SCAN+rVV10 single point with band energies, 2 runs (12 atoms, 3×3×3 k-mesh): 12 s (bands at 81 k-points) and 19 s (bands at 56 k-points) on 16 vCPUs (Intel Xeon).", "Our DFT code, r²SCAN+rVV10 single point with band energies (12 atoms, 3×3×3 k-mesh, bands at 15 k-points): 29 s on 4 vCPUs (Intel Xeon)."]}}